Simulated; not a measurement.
{"formula": "Sr2MgIr3Sn4", "space_group": "P-4m2", "property": "Mössbauer parameters", "of": {"nucleus": "193Ir"}, "method": {"name": "r²SCAN", "program": "dft", "known_error": "These runs use's own PAW data, which differ from the ground state's."}, "notes": ["Spin–orbit coupling is left out, which can move the gradients at and beside Ir and Sn. In our tests it moved some heavy elements' by next to nothing, and Bi's in Bi₂Se₃ by over half.", "The line was fitted to shifts from −2.26 to +0.26 mm/s, so one outside that range may be further off."], "caution": "Some of these results are doubtful; see the notes after them.", "structure": {"cell": {"a": 4.522, "c": 11.32}, "sites": [["Sr", "2g", 0, 0.5, 0.257], ["Mg", "1a", 0, 0, 0], ["Ir", "1b", 0.5, 0.5, 0], ["Ir", "2g", 0, 0.5, 0.6258], ["Sn", "1c", 0.5, 0.5, 0.5], ["Sn", "1d", 0, 0, 0.5], ["Sn", "2g", 0, 0.5, 0.8591]], "relaxed_in": "r²SCAN", "starting_structure": "a calculated one from the Alexandria database"}, "values": {"sites": {"Ir1": {"isomer_shift_mm_per_s": -0.51, "quadrupole_splitting_mm_per_s": -0.3, "Vzz_1e21_V_per_m2": -1.91, "asymmetry": 0, "Vzz_axis": "along c"}, "Ir2": {"isomer_shift_mm_per_s": 0.38, "quadrupole_splitting_mm_per_s": -1.16, "Vzz_1e21_V_per_m2": -7.35, "asymmetry": 0.41, "Vzz_axis": "along c (towards a neighbouring Sn)"}}, "mean_isomer_shift_mm_per_s": 0.08}, "ground_state": {"method": "r²SCAN", "program": "dft", "energy_above_hull_meV_per_atom": 89, "magnetic_order": "none"}, "notes_on_the_results": {"notes": ["The parameters are for atoms at rest. Velocities are for the γ ray of 73 keV. The splitting has the sign of eQVzz, for the ground level's tabulated quadrupole moment Q of +751 mb (Stone, IAEA, INDC(NDS)-0833, 2021). A site's number counts its element's sites in the structure's order.", "At Ir1, a coarser mesh of k-points changes the quadrupole splitting by 0.06 mm/s.", "By Löwdin's projections in the DFT code, Ir1's d orbitals hold 8.27 electrons, and dxy + dx²−y² − (dxz + dyz)/2 − dz² is +0.01, with z along the axis of Vzz; Ir2's d orbitals hold 8.27 electrons, and dxy + dx²−y² − (dxz + dyz)/2 − dz² is 0.00, with z along the axis of Vzz. These counts move charge from anions to cations, so they compare only between sites with like neighbours, and to about 0.03 electron. A positive imbalance makes Vzz more positive, but uneven p orbitals, which aren't counted, often outweigh it.", "The isomer shift is against Ir metal, from the density at the nucleus by a straight line that is fitted to the measured shifts of 7 sites. So few sites make the known error itself unsure, and five of them are complex ions, which we calculated in salts of our own choice."]}, "run_times": {"this_property": ["r²SCAN single point with electric field gradients (10 atoms, 1,620 k-points): 3.4 min on 4 vCPUs (Intel Xeon).", "r²SCAN single point with electric field gradients on a coarser k-mesh as a check (10 atoms, 784 k-points): 39 s on 4 vCPUs (Intel Xeon).", "r²SCAN single point (10 atoms, 384 k-points): 78 s on 4 vCPUs (Intel Xeon).", "Together these used 21 vCPU-minutes."]}}